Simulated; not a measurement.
{"formula": "CsBrO3", "space_group": "R3m", "property": "elastic stiffness", "method": {"name": "r²SCAN, from the stresses under strains of about 1% with the atoms relaxed, at 0 K", "program": "dft", "known_error": "In our tests of r²SCAN on semiconductors and insulators without moments, the bulk modulus was typically 6% from the measured one (167 crystals), and the shear modulus 4%, mostly too high (57)."}, "notes": ["The constants are the independent ones, in Voigt's notation, with x along a and y in the plane of a and b.", "The first three moduli are a polycrystal's, as Hill's means of Reuss's and Voigt's bounds, and they give the sound speeds and the Debye temperature. The hydrostatic bulk modulus is a single crystal's, in the limit of zero pressure. The minimum conductivity is Cahill's estimate of what vibrations alone would carry in the same solid fully disordered, at high temperature, and isn't the crystal's.", "An elastically stable crystal can still have unstable vibrations.", "The remaining notes are on the crystal's structure and ground state.", "The gap in r²SCAN is typically 20 to 30% too narrow, by our tests."], "structure": {"cell": {"a": 6.514, "c": 8.23}, "sites": [["Cs", "3a", 0, 0, 0], ["Br", "3a", 0, 0, 0.468], ["O", "9b", 0.1344, 0.8656, 0.3848]], "relaxed_in": "r²SCAN", "starting_structure": "a calculated one from the Materials Project"}, "values": {"bulk_modulus_GPa": 19.7, "shear_modulus_GPa": 11.5, "young_modulus_GPa": 29.0, "poisson_ratio": 0.25, "elastically_stable": true, "elastic_constants_GPa": {"C11": 39.8, "C12": 13.1, "C13": 11.6, "C33": 27.9, "C44": 11.4, "C14": -3.3}, "density_g_per_cm3": 4.3, "hydrostatic_bulk_modulus_GPa": 19.4, "bulk_modulus_bounds_GPa": [19.4, 20.0], "shear_modulus_bounds_GPa": [11.1, 12.0], "universal_anisotropy_index": 0.44, "bulk_over_shear_modulus": 1.71, "young_moduli_along_x_y_z_GPa": [31.5, 31.5, 22.8], "linear_compressibilities_along_x_y_z_per_TPa": [13.5, 13.5, 24.6], "longitudinal_sound_speed_km_per_s": 2.86, "transverse_sound_speed_km_per_s": 1.64, "mean_sound_speed_km_per_s": 1.82, "debye_temperature_K": 199, "minimum_lattice_thermal_conductivity_W_per_m_K": 0.46}, "ground_state": {"method": "r²SCAN", "program": "dft", "energy_above_hull_meV_per_atom": 135, "magnetic_order": "none"}, "run_times": {"this_property": ["r²SCAN relaxation in a fixed cell for the elastic constants, 4 runs (5 atoms, 196 k-points): from 18 s (4 steps) to 23 s (5 steps) on 4 vCPUs (AMD EPYC), summing to 83 s."]}}